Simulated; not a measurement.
{"formula": "Zn2V4O9", "space_group": "P-1", "property": "magnetic ordering temperature, exchange couplings and magnons", "method": {"name": "r²SCAN+U (U = 1 eV on V) fit to collinear orders' energies, with a classical Monte Carlo", "program": "The DFT code and UppASD 6.0.2", "known_error": "On oxides and fluorides with a U it was mostly too low, and came within a quarter of the measured ordering temperature for 7 of 9 in our first test but only 1 of 11 in a second, where it gave 0.1 to 2 times the measured one, and it was far too high for a ferromagnetic iodide."}, "notes": ["The Curie–Weiss temperature is much rougher than an ordering temperature, and can have the wrong sign where couplings compete.", "A coupling's neighbours are the number of such pairs that an atom of its first site has, on average.", "With a U the couplings and magnons may still be too strong. Classical spins order too low, which can hide that in the temperature.", "An element's sites are numbered as they come in the structure.", "The remaining notes are on the crystal's structure and ground state.", "In our tests on oxides, the gap in r²SCAN with a U missed measured ones by 0.5 eV on average, and was about as often too wide as too narrow.", "r²SCAN+U can choose the wrong magnetic order, or give one to a crystal that really has none."], "caution": "Some of these results are doubtful; see the notes after them.", "structure": {"cell": {"a": 5.008, "b": 5.031, "c": 13.811, "alpha": 89, "beta": 89.41, "gamma": 60.24}, "sites": [["Zn", "2i", 0.0138, 0.0059, 0.3571], ["Zn", "2i", 0.0156, 0.9916, 0.143], ["V", "2i", 0.3276, 0.3235, 0.685], ["V", "2i", 0.3319, 0.32, 0.9821], ["V", "2i", 0.3489, 0.3334, 0.1879], ["V", "2i", 0.3452, 0.3211, 0.4819], ["O", "2i", 0.0068, 0.6679, 0.2477], ["O", "2i", 0.0305, 0.6179, 0.5801], ["O", "2i", 0.0349, 0.3455, 0.0813], ["O", "2i", 0.3124, 0.01, 0.2498], ["O", "2i", 0.345, 0.0109, 0.5841], ["O", "2i", 0.3481, 0.6199, 0.0789], ["O", "2i", 0.3477, 0.6627, 0.7526], ["O", "2i", 0.3682, 0.9845, 0.9153], ["O", "2i", 0.3829, 0.6559, 0.4194]], "relaxed_in": "r²SCAN+U (U = 1 eV on V)", "starting_structure": "a calculated one from the Alexandria database"}, "values": {"curie_temperature_K": 140, "mean_field_temperature_K": 450, "curie_weiss_temperature_K": 346, "model_keeps_the_order": true, "magnon_bandwidth_meV": 320, "mean_spins_with_what_they_induce_μB": {"V1": 1.8, "V2": 1.5, "V3": 1.2, "V4": 1.5}, "chief_couplings": [{"pair": "V1–V4", "distance_Å": 2.81, "neighbours": 1, "J_meV": 5.1}, {"pair": "V1–V4", "distance_Å": 3.73, "neighbours": 1, "J_meV": 9.0}, {"pair": "V1–V4", "distance_Å": 3.73, "neighbours": 1, "J_meV": 5.4}, {"pair": "V2–V2", "distance_Å": 2.83, "neighbours": 1, "J_meV": 76.3}, {"pair": "V2–V2", "distance_Å": 2.93, "neighbours": 1, "J_meV": 20.2}, {"pair": "V2–V2", "distance_Å": 3.07, "neighbours": 1, "J_meV": 20.0}, {"pair": "V4–V4", "distance_Å": 2.84, "neighbours": 1, "J_meV": 71.0}, {"pair": "V4–V4", "distance_Å": 2.95, "neighbours": 1, "J_meV": 22.7}, {"pair": "V4–V4", "distance_Å": 3.04, "neighbours": 1, "J_meV": 13.9}, {"pair": "V1–V3", "distance_Å": 3.42, "neighbours": 1, "J_meV": 28.9}, {"pair": "V1–V3", "distance_Å": 3.42, "neighbours": 1, "J_meV": 21.1}]}, "ground_state": {"method": "r²SCAN+U", "program": "dft", "energy_above_hull_meV_per_atom": 58, "magnetic_order": "ferromagnetic"}, "notes_on_the_results": {"notes": ["The couplings are from the energies of collinear orders, with the relaxed crystal held. 28 runs were made, in cells of up to 60 atoms, of which 1 is left out, for moments that changed their sizes or directions. The k-meshes have 36 to 72 points.", "They are fitted to E = −Σ J e·e over pairs of unit vectors, so a positive J favours parallel spins. There are 17 couplings, out to 3.8 Å, which take in those of longer bonds. Of the couplings, 6 are too small to tell from none, and taken as none. The fit misses the energies by 2.3 meV per spin, where those energies span 89 meV per spin. So large a misfit could hide weak couplings that matter, so the results are rough.", "All of one atom's couplings add up to: V1 +69.5, V2 +116, V3 +50.0, V4 +127 meV.", "In the model this order is stable against every small turn, so no spiral, canting or other order lies lower.", "In one direction its order has next to no stiffness, since its layers or chains are hardly coupled or since couplings cancel, and a lone layer or chain of such spins never quite orders. So the Monte Carlo's figure is only an estimate: the temperature at which the order spreads across the finite sample that was simulated, or across one of its layers. Whether and where the real crystal orders would depend on its anisotropy and on quantum fluctuations, which are left out.", "The magnons are from linear spin-wave theory without anisotropy, and some spins twist almost freely, at least in one direction, so no stiffness is given for the long waves.", "With the same couplings, quantum spins that all had one S would have mean-field and Curie–Weiss temperatures (S + 1)/S times as large as these classical ones. But the model's moments differ in size, and if the real spins do too, no such factor holds."]}, "run_times": {"this_property": ["r²SCAN+U single point, 28 runs (spin-polarised): from 30 s to 2.5 min (both of those: 30 atoms, 72 k-points) on 16 vCPUs (AMD EPYC), summing to 30 min.", "UppASD, classical Heisenberg Monte Carlo temperature scan with the model's ground state and spin waves (8 spins and 16 couplings per cell, supercells of some thousands of spins): 44 s on 16 vCPUs (AMD EPYC).", "Together these used 8.2 vCPU-hours."]}}